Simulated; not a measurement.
{"formula": "Dy2ZnS4", "space_group": "Pnma", "property": "point defect", "of": {"defect": "Mg on Dy's site", "site": ["Dy", "4a", 0, 0, 0]}, "method": {"name": "HSE06 supercell at one k-point, with the atoms held where r²SCAN left them after a search in PBEsol, and corrected for its size", "program": "VASP 6.6.1, with our DFT code for the band gap and the permittivities, and pydefect 0.10.1 for the correction", "known_error": "Only two deep acceptors' levels were checked, which were 0.06 and 0.13 eV deeper than measured; it binds localised holes less deeply than our study in r²SCAN, by up to 2 eV in the widest gaps."}, "notes": ["This Mg has no valence electron left to give once the defect's charge is −1, so at +3 the further holes are on the host's atoms. Only the nearest neighbours are listed, so longer bonds may be left out.", "The remaining notes are on the crystal's structure and ground state.", "Dy is calculated as trivalent, with its 4f electrons held in the core, so their moment and levels are left out. Its PAW file is pslibrary's, regenerated with an added f projector that was set by agreement with VASP.", "The gap in r²SCAN is usually too narrow, but the 4f levels that are left out, above all Pr's and Tb's, can really lie inside a wide gap, and make the real one narrower still."], "caution": "Some of these results are doubtful; see the notes after them.", "structure": {"cell": {"a": 13.49, "b": 7.879, "c": 6.301}, "sites": [["Dy", "4a", 0, 0, 0], ["Dy", "4c", 0.2336, 0.25, 0.4939], ["Zn", "4c", 0.4081, 0.25, 0.911], ["S", "4c", 0.069, 0.25, 0.7419], ["S", "4c", 0.4098, 0.25, 0.2731], ["S", "8d", 0.1681, 0.5154, 0.2454]], "relaxed_in": "r²SCAN", "starting_structure": "a calculated one from the Materials Project"}, "values": {"host_band_gap_eV": 3.32, "stable_charges": [3, -1], "transition_levels": [{"charges": "+3/-1", "above_valence_band_eV": 0.44, "below_conduction_band_eV": 2.88}]}, "ground_state": {"method": "r²SCAN", "program": "our DFT code", "energy_above_hull_meV_per_atom": 19, "magnetic_order_without_4f_moments": "none"}, "notes_on_the_results": {"notes": ["Charges from +3 to −1 were calculated, in a supercell of 56 atoms whose images lie 10.1 Å apart. There, at one mean-value k-point, away from Γ, VASP relaxed 22 defect structures with PBEsol, and then, with r²SCAN, the best at each charge that the defect held. A relaxation stops, often at its first step in the second functional, once it is predicted to gain under 4 meV more in the first or 8 meV in the second, and that gain is counted. One that runs out of steps may have up to 50 meV left. The size correction (after Kumagai and Oba) uses a static permittivity of 12.2 to 14.8 by axis. Of two sites it is on the one that is lowest at a charge of −1, by 0.11 eV in PBEsol. Its other charges were started only there, and on another site its levels may differ.", "VASP then ran HSE06 on five of the defect's structures and on the perfect cell, with the atoms held. Those are the states that were stable in r²SCAN or might become so, and the hybrid hasn't tested any other charge. The valence-band top is the perfect cell's highest level, moved by r²SCAN's step from its k-point to the true top, and the gap of 3.3 eV is HSE06's by our DFT code. The 4f electrons of Dy are held in the core, so any band edge, level or trapping that they would bring is left out.", "As the Fermi level rises through the gap, the defect's charge goes from +3 to −1. (+3/−1) lies 0.44 eV above the valence-band top and 2.88 eV below the conduction-band bottom. It takes more than one electron at once (negative U), and there the charge +2 lies 0.32 eV higher, +1 lies 0.42 eV higher and 0 lies 0.27 eV higher.", "Counting from the valence-band top, the study from r²SCAN's energies, in the same gap, has (+3/0) at 0.30 eV; (0/−1) at 0.43 eV. That study's energy at a charge of 0 isn't plain r²SCAN's, whose self-interaction tends to spread a carrier. The trapped hole's energy is taken from its orbital, as calculated in the same structure without that carrier.", "At a charge of −1, it has 6 S at 2.63 to 2.70 Å, where Dy had 6 S at 2.72 to 2.75 Å. At a charge of +3, it has 4 S at 2.35 to 2.51 Å, where Dy had 6 S at 2.72 to 2.75 Å (of which 2 S are now 3.45 to 3.59 Å away), and lies 1.3 Å off the site, and one S atom has moved 2.4 Å towards the defect's site, and two S have formed a bond of 2.06 Å.", "With self-interaction taken out, the study in r²SCAN traps a hole 0.43 eV from the valence-band top, at a charge of 0. Methods can differ by half an eV or more on such a carrier, even on one structure.", "HSE06 often makes so wide a gap too narrow, by a few tenths of an eV or, in the widest, by over 2 eV, so levels may lie further from one edge or both than is given, and one just inside the true gap may be missed.", "The remaining notes are on the crystal's structure and ground state.", "Learned potentials relaxed some other structures of this formula and put them higher, and DFT didn't calculate them, so one may still be lower."]}, "run_times": {"this_property": ["Our DFT code, r²SCAN single point (28 atoms, 18 k-points): 33 s on 4 vCPUs (Intel Xeon).", "Our DFT code, HSE06 single point (28 atoms, 18 k-points): 2.7 min on 32 vCPUs (Intel Xeon).", "Our DFT code, r²SCAN single point with band energies (28 atoms, 32 k-points, bands at 4 k-points): 10 s on 16 vCPUs (AMD EPYC).", "Our DFT code, r²SCAN DFPT Γ-point phonons, permittivity and Born charges with their ground state (28 atoms, 24 k-points, 192-point k-mesh for the field's response in a reduced basis): 13 min on 16 vCPUs (AMD EPYC).", "pydefect, finite-size charge corrections, 34 runs: 2 to 5 s each on 4 vCPUs (AMD EPYC), summing to 1.7 min.", "Its runs, timed or not, include those on the perfect crystal, and the semilocal search for the defect's structures."]}}